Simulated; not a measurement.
{"material": "amorphous SiO₂/largely crystalline HfO₂ with an oxide layer of 75% Zr and 25% B", "family": "dipole layers between amorphous silica and largely crystalline hafnia", "design": {"dopant": "B", "codopant": "Zr", "share": 75}, "added_cations_1e14_per_cm2": {"B": 1.81, "Zr": 5.44}, "method": "Learned potentials made this structure. NEP89 quenched the two films, and PET-MAD relaxed them, and then, with every mass set to 25 u, melted the middle of the stack at 5000 K, held it at 3200 K for 4.5 ps, cooled it to 1400 K in 9 ps and then to 100 K, and relaxed it. r²SCAN at 500 eV (PAW, Γ point, dipole correction) then relaxed it for up to 12 steps, towards 0.12 eV/Å. Atoms tagged 0 stayed where the potentials put them, and those tagged 2 moved as one body. The undoped stacks' and crystalline oxides' values were calculated beforehand in the DFT code, with the same PAW files. A threshold shift is the vacuum step of a blank, which is the same stack with a layer of HfO₂, less this stack's.", "check_against_measurements": "This method missed its check: for six elements, differences between mean shifts were 0.32 V off, where 0.25 was allowed and predicting no change gives 0.44. That supports a large change's direction, and not its size. The other quantities are unchecked. No measured shift was compared for B. No measured shift was compared for Zr.", "limits": "There is no silicon channel, gate metal or fixed charge, and the layer was put at the interface by hand. The potentials have no explicit long-range electrostatics. PET-MAD's energies favour large dipoles more than r²SCAN's do, so it probably exaggerates differences between layers. The slab's free faces can set its gap. The melt's height is fixed by an assumed volume for each oxide, which the added thickness mostly repeats.", "note": "This is one small glass. Its step scatters from glass to glass by 0.6 to 1.2 V, depending on the layer, so only the mean of many is a prediction. A state's shares are as the DFT code divides it among the atoms, and another division would give other shares.", "zero_of_the_shifts": "The blank only adds HfO₂ to HfO₂, which should shift nothing, yet its vacuum step lies 0.26 ± 0.05 V from that of the stack with no layer, for an unknown cause. So the zero of these shifts is unsure by about that much, and those from the blank were mostly more negative than the measured ones. This layer's mean shift is negative from the blank and positive from the stack with no layer, so the calculation doesn't show which way it moves a threshold.", "threshold_shift_of_all_cells_V": {"mean": -0.106, "standard_error": 0.074, "cells": 128, "mean_from_the_stack_with_no_layer": 0.158}, "r2SCAN": {"vacuum_step_hafnia_less_silica_eV": -0.582, "slab_gap_eV": 3.961, "highest_filled_state_shares": {"O": 0.94, "Si": 0.0, "Hf": 0.06, "Zr": 0.0, "B": 0.0}, "lowest_empty_state_shares": {"O": 0.35, "Si": 0.01, "Hf": 0.24, "Zr": 0.39, "B": 0.0}, "threshold_shift_V": -0.434, "largest_force_left_eV_per_angstrom": 0.065, "dopants": {"B": {"effective_coordination_number": 3.35, "oxygen_bond_angstrom": 1.414, "share_of_its_oxygens_on_Si": 0.17, "share_of_its_oxygens_on_Hf": 0.5}, "Zr": {"effective_coordination_number": 5.25, "oxygen_bond_angstrom": 2.085, "share_of_its_oxygens_on_Si": 0.44, "share_of_its_oxygens_on_Hf": 0.4}}, "Si_O_Si_bridges": 41, "oxygens_on_one_Si": 14, "O_O_bonds": 0}, "structure_from_the_learned_potentials": {"cell_angstrom": [10.5, 10.5, 29.0], "elements": "O Si O O O Si Si Si Si O O Si O O O O Si O O O O O O Si O Si O O O O O Si O O O O Si O O Si O O Si O Si Si O O O Si Si Si Si O Si Si O Si O O O Si Si O O O O O O O O O O Hf O O O Hf Hf Hf O O O Hf O O O O Hf Hf Hf Hf O Hf Hf O O O O O Hf Hf O O O Hf Hf Hf O O O O O O O Hf O O O O O O O Hf O O Hf Hf Hf O O Hf O O O O Hf O O O O O O Hf O Zr B B O Zr O Zr O O O O O O Zr O O O Zr Zr O O O", "tags": "10011101111111000001100011010111011110101011100001010001110100000111000122221112212121111111212211222121222122221112111221121212211122112211221211111111111111111111111", "positions_angstrom": [[5.282, 1.914, 12.674], [4.524, 10.298, 5.824], [1.972, 4.996, 6.37], [3.178, 10.119, 9.975], [2.053, 5.073, 10.848], [1.472, 2.441, 13.714], [3.104, 3.962, 6.941], [9.383, 6.291, 11.962], [6.987, 9.812, 10.416], [1.161, 8.337, 10.127], [8.638, 7.117, 13.174], [2.098, 7.98, 13.575], [3.857, 3.237, 10.795], [7.354, 3.34, 10.468], [4.598, 0.019, 7.462], [3.506, 0.895, 5.161], [0.924, 6.164, 6.836], [7.426, 4.479, 6.218], [9.435, 8.549, 8.534], [0.364, 6.231, 12.56], [9.872, 2.516, 10.846], [1.912, 10.171, 6.766], [0.801, 6.593, 8.405], [9.848, 1.529, 6.169], [2.435, 8.96, 12.324], [5.424, 4.568, 13.864], [3.828, 8.836, 5.6], [8.531, 4.001, 17.847], [4.62, 3.964, 6.274], [2.662, 6.44, 13.174], [4.453, 5.813, 10.476], [10.469, 7.573, 9.378], [3.237, 8.404, 8.119], [3.977, 3.977, 13.412], [6.105, 5.06, 12.497], [5.704, 7.55, 12.124], [3.951, 2.704, 12.341], [7.57, 10.186, 7.418], [8.866, 4.78, 12.016], [2.565, 8.672, 6.644], [0.816, 0.135, 11.058], [9.697, 3.078, 6.575], [8.622, 3.318, 11.455], [6.815, 0.058, 11.856], [5.785, 6.162, 11.326], [2.15, 1.126, 6.044], [9.974, 0.565, 7.482], [9.91, 5.659, 6.452], [6.497, 2.114, 6.805], [3.423, 4.642, 10.052], [7.138, 0.727, 6.234], [1.954, 9.519, 10.878], [8.919, 4.444, 6.923], [8.658, 4.427, 8.542], [4.135, 9.626, 8.747], [7.289, 4.56, 9.418], [5.643, 9.514, 9.523], [1.692, 5.343, 12.409], [6.092, 4.233, 8.42], [2.678, 1.82, 12.814], [2.488, 2.455, 6.94], [8.942, 10.105, 8.3], [6.124, 3.7, 6.876], [1.508, 7.546, 6.162], [8.492, 1.073, 5.389], [6.982, 5.937, 10.217], [8.336, 0.159, 9.747], [9.584, 6.743, 10.432], [3.309, 4.565, 8.406], [6.03, 0.002, 5.288], [0.724, 1.404, 5.312], [1.693, 2.644, 15.3], [3.585, 2.706, 22.021], [5.335, 3.822, 22.302], [0.088, 5.232, 21.82], [5.328, 5.193, 23.771], [6.138, 3.582, 17.532], [4.565, 4.379, 18.49], [6.204, 7.375, 18.89], [7.088, 1.239, 23.412], [7.086, 10.483, 21.83], [5.549, 6.759, 16.989], [1.834, 10.443, 23.784], [7.265, 3.032, 19.254], [7.082, 7.956, 22.013], [2.81, 7.873, 17.511], [8.526, 1.312, 19.417], [9.15, 8.731, 15.933], [3.439, 6.581, 15.997], [2.881, 9.716, 16.581], [3.446, 1.195, 19.814], [9.833, 5.265, 19.056], [3.573, 5.233, 21.82], [9.928, 6.842, 15.237], [8.838, 3.821, 22.305], [8.832, 5.196, 23.772], [1.881, 9.074, 20.211], [5.724, 4.0, 20.117], [8.84, 10.444, 23.782], [5.335, 10.444, 23.785], [5.332, 9.074, 22.312], [2.598, 7.407, 19.522], [3.582, 10.482, 21.828], [4.425, 6.362, 19.282], [0.087, 2.706, 22.023], [3.578, 6.484, 23.406], [1.836, 3.824, 22.309], [10.369, 0.386, 19.765], [0.087, 10.484, 21.824], [0.081, 7.958, 22.016], [5.339, 2.386, 23.831], [1.828, 7.636, 23.835], [3.207, 4.836, 16.93], [5.543, 8.903, 20.11], [6.386, 3.438, 14.574], [3.586, 1.237, 23.412], [7.173, 9.05, 18.073], [1.036, 6.347, 19.499], [0.586, 4.01, 18.147], [1.838, 2.386, 23.839], [5.333, 7.634, 23.834], [9.932, 6.678, 17.298], [0.596, 8.186, 14.169], [7.08, 6.487, 23.401], [1.454, 6.158, 15.595], [7.078, 5.232, 21.816], [7.023, 10.342, 19.724], [8.833, 9.074, 22.308], [0.087, 1.235, 23.412], [8.901, 9.292, 20.126], [10.434, 9.893, 18.068], [9.12, 8.388, 18.034], [7.089, 2.707, 22.018], [8.828, 7.636, 23.833], [8.078, 6.735, 19.084], [8.803, 3.98, 20.242], [1.831, 9.074, 22.309], [3.581, 7.957, 22.022], [3.315, 0.206, 18.166], [4.866, 9.568, 16.175], [1.832, 5.194, 23.782], [8.836, 2.387, 23.839], [1.513, 1.407, 20.027], [0.081, 6.488, 23.406], [5.134, 5.805, 14.91], [9.668, 0.767, 11.81], [5.767, 9.184, 15.283], [6.271, 6.61, 15.712], [1.275, 3.959, 13.132], [7.988, 3.873, 15.991], [3.094, 8.29, 14.843], [7.213, 8.634, 12.932], [8.847, 10.143, 13.432], [6.344, 7.927, 15.03], [8.392, 1.686, 15.443], [7.787, 8.529, 10.975], [1.265, 10.453, 15.715], [9.802, 4.663, 15.403], [6.862, 1.435, 13.739], [6.272, 10.058, 14.339], [3.405, 3.006, 19.112], [5.793, 1.355, 19.536], [1.203, 4.256, 16.358], [9.862, 0.08, 15.172], [7.497, 5.917, 15.679], [0.213, 1.411, 13.539], [8.272, 2.305, 12.672]]}, "structure_after_r2SCAN": {"cell_angstrom": [10.5, 10.5, 29.0], "elements": "O Si O O O Si Si Si Si O O Si O O O O Si O O O O O O Si O Si O O O O O Si O O O O Si O O Si O O Si O Si Si O O O Si Si Si Si O Si Si O Si O O O Si Si O O O O O O O O O O Hf O O O Hf Hf Hf O O O Hf O O O O Hf Hf Hf Hf O Hf Hf O O O O O Hf Hf O O O Hf Hf Hf O O O O O O O Hf O O O O O O O Hf O O Hf Hf Hf O O Hf O O O O Hf O O O O O O Hf O Zr B B O Zr O Zr O O O O O O Zr O O O Zr Zr O O O", "tags": "10011101111111000001100011010111011110101011100001010001110100000111000122221112212121111111212211222121222122221112111221121212211122112211221211111111111111111111111", "positions_angstrom": [[5.233, 1.818, 12.566], [4.524, 10.298, 5.824], [1.972, 4.996, 6.37], [3.161, 10.194, 9.911], [1.988, 4.992, 10.812], [1.461, 2.323, 13.666], [3.104, 3.962, 6.941], [9.351, 6.207, 11.912], [6.973, 9.764, 10.393], [1.175, 8.362, 10.082], [8.599, 7.042, 13.099], [2.108, 7.966, 13.406], [3.807, 3.163, 10.706], [7.324, 3.267, 10.391], [4.598, 0.019, 7.462], [3.506, 0.895, 5.161], [0.924, 6.164, 6.836], [7.426, 4.479, 6.218], [9.435, 8.549, 8.534], [0.27, 6.035, 12.628], [9.857, 2.444, 10.798], [1.912, 10.171, 6.766], [0.801, 6.593, 8.405], [9.848, 1.529, 6.169], [2.522, 8.967, 12.204], [5.371, 4.491, 13.729], [3.828, 8.836, 5.6], [8.45, 3.968, 17.621], [4.62, 3.964, 6.274], [2.626, 6.41, 13.017], [4.407, 5.775, 10.459], [10.48, 7.584, 9.367], [3.237, 8.404, 8.119], [3.927, 3.91, 13.27], [6.089, 4.992, 12.39], [5.689, 7.518, 12.069], [3.907, 2.607, 12.24], [7.57, 10.186, 7.418], [8.796, 4.716, 11.888], [2.565, 8.672, 6.644], [0.804, 0.137, 11.024], [9.697, 3.078, 6.575], [8.592, 3.233, 11.376], [6.746, -0.013, 11.824], [5.757, 6.134, 11.274], [2.15, 1.126, 6.044], [9.974, 0.565, 7.482], [9.91, 5.659, 6.452], [6.497, 2.114, 6.805], [3.383, 4.6, 10.038], [7.138, 0.727, 6.234], [1.96, 9.56, 10.813], [8.919, 4.444, 6.923], [8.658, 4.427, 8.542], [4.135, 9.626, 8.747], [7.287, 4.54, 9.408], [5.629, 9.459, 9.504], [1.654, 5.248, 12.379], [6.092, 4.233, 8.42], [2.641, 1.716, 12.729], [2.488, 2.455, 6.94], [8.942, 10.105, 8.3], [6.124, 3.7, 6.876], [1.508, 7.546, 6.162], [8.492, 1.073, 5.389], [6.969, 5.928, 10.176], [8.315, 0.136, 9.743], [9.636, 6.732, 10.43], [3.309, 4.565, 8.406], [6.03, 0.002, 5.288], [0.724, 1.404, 5.312], [1.712, 2.496, 15.248], [3.372, 2.694, 21.672], [5.122, 3.811, 21.953], [-0.125, 5.221, 21.471], [5.115, 5.182, 23.422], [6.044, 3.528, 17.275], [4.465, 4.349, 18.186], [6.086, 7.297, 18.701], [6.875, 1.228, 23.063], [6.872, 10.471, 21.481], [5.465, 6.626, 16.828], [1.621, 10.432, 23.435], [7.129, 3.005, 18.985], [6.869, 7.945, 21.664], [2.731, 7.837, 17.324], [8.342, 1.286, 19.185], [9.04, 8.587, 15.64], [3.369, 6.549, 15.816], [2.851, 9.658, 16.384], [3.266, 1.258, 19.538], [9.753, 5.261, 18.831], [3.36, 5.222, 21.472], [9.938, 6.766, 14.992], [8.626, 3.81, 21.956], [8.619, 5.184, 23.423], [1.591, 9.052, 19.843], [5.549, 3.942, 19.823], [8.627, 10.432, 23.433], [5.122, 10.432, 23.436], [5.12, 9.062, 21.963], [2.523, 7.381, 19.339], [3.369, 10.47, 21.479], [4.314, 6.302, 19.051], [-0.126, 2.695, 21.674], [3.366, 6.473, 23.057], [1.622, 3.812, 21.96], [10.205, 0.362, 19.407], [-0.126, 10.472, 21.475], [-0.132, 7.946, 21.667], [5.126, 2.375, 23.483], [1.614, 7.625, 23.486], [3.138, 4.76, 16.632], [5.344, 8.886, 19.796], [6.308, 3.353, 14.429], [3.373, 1.225, 23.063], [6.999, 8.95, 17.787], [1.027, 6.26, 19.272], [0.483, 3.986, 17.928], [1.625, 2.374, 23.49], [5.12, 7.622, 23.485], [9.877, 6.652, 17.102], [0.59, 8.147, 13.926], [6.867, 6.475, 23.052], [1.405, 6.125, 15.416], [6.865, 5.221, 21.467], [6.827, 10.324, 19.377], [8.62, 9.063, 21.959], [-0.126, 1.224, 23.063], [8.768, 9.252, 19.755], [9.973, 10.121, 17.524], [8.936, 8.34, 17.721], [6.876, 2.696, 21.669], [8.616, 7.625, 23.484], [7.974, 6.686, 18.818], [8.634, 3.974, 19.946], [1.618, 9.063, 21.96], [3.368, 7.946, 21.673], [3.157, 0.216, 17.934], [4.838, 9.462, 16.124], [1.619, 5.183, 23.434], [8.623, 2.375, 23.49], [1.308, 1.413, 19.694], [-0.132, 6.477, 23.057], [5.064, 5.754, 14.729], [9.645, 0.708, 11.809], [5.726, 9.098, 15.214], [6.187, 6.503, 15.543], [1.3, 3.865, 13.133], [7.944, 3.815, 15.781], [3.101, 8.252, 14.671], [7.198, 8.591, 12.91], [8.765, 10.132, 13.4], [6.287, 7.85, 14.925], [8.278, 1.648, 15.339], [7.791, 8.493, 10.948], [1.232, 10.326, 15.5], [9.772, 4.61, 15.198], [6.813, 1.35, 13.656], [6.197, 9.995, 14.282], [3.22, 3.035, 18.786], [5.6, 1.319, 19.228], [1.151, 4.185, 16.16], [9.803, 0.015, 15.221], [7.401, 5.814, 15.494], [0.155, 1.366, 13.506], [8.226, 2.236, 12.591]]}, "run_times": ["melt and quench of 2 cells with the learned potential PET-MAD, 64 runs (167 atoms): 2,121 to 6,222 s each on 4 vCPUs (AMD EPYC, Intel Xeon).", "r²SCAN relaxation, 128 runs (167 atoms): 126 to 1,137 s each on 16 vCPUs (AMD EPYC, Intel Xeon).", "HSE06 single point, 4 runs (167 atoms): 639 to 1,405 s each on 16 vCPUs (AMD EPYC, Intel Xeon)."]}